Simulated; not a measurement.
{"formula": "BaPt3Al2", "space_group": "P6/mmm", "property": "plasma frequency and Fermi velocity", "method": {"name": "r²SCAN", "program": "The DFT code and BoltzTraP2 26.3.1", "known_error": "In our tests on 28 metals, its plasma frequencies missed the measured ones by 13% in the median and were mostly too high, most of all in the magnets Fe and FeSn, at 1.7 and 2.6 times the measured."}, "notes": ["BoltzTraP2 interpolated the bands from 390 irreducible k-points. The sums over the Fermi surface are at 300 K, without spin–orbit coupling. The plasma frequency is Drude's, unscreened. All electrons are taken to have one mean free path λ, which isn't calculated. Correlations that make electrons heavier are left out."], "structure": {"cell": {"a": 5.807, "c": 3.906}, "sites": [["Ba", "1a", 0, 0, 0], ["Pt", "3g", 0.5, 0, 0.5], ["Al", "2c", "1/3", "2/3", 0]], "relaxed_in": "r²SCAN", "starting_structure": "a calculated one from the Alexandria database"}, "values": {"plasma_frequency_eV": 5.62, "rms_fermi_velocity_1e5_m_per_s": 7.89, "resistivity_times_mean_free_path_1e-16_ohm_m2": 13.9, "lowest_plasma_frequency_eV": 3.71, "highest_plasma_frequency_eV": 8.19, "resistivity_times_mean_free_path_along_best_axis_1e-16_ohm_m2": 7.5, "resistivity_times_mean_free_path_along_worst_axis_1e-16_ohm_m2": 24.1}, "ground_state": {"method": "r²SCAN", "program": "dft", "energy_above_hull_meV_per_atom": 5, "magnetic_order": "none"}, "notes_on_the_results": {"notes": ["The plasma frequency is 3.71 eV in the ab plane and 8.19 along c, with a root mean square of 5.62. On their own k-mesh, these sums have 0.37 states per eV and atom at the Fermi level.", "The resistivity times λ is 24.1 × 10⁻¹⁶ Ω m² in the ab plane and 7.50 along c, with a harmonic mean of 13.9."]}, "run_times": {"this_property": ["r²SCAN single point with band energies, 2 runs (6 atoms, 490 k-points): 14 s (bands at 171 k-points) and 15 s (bands at 70 k-points) on 4 vCPUs (AMD EPYC).", "r²SCAN single point with band energies, 3 runs (6 atoms, 490 k-points): from 8 s (bands at 390 k-points) to 20 s (bands at 320 k-points) on 16 vCPUs (AMD EPYC), summing to 37 s.", "BoltzTraP2, band interpolation and Boltzmann transport, 3 runs (6 atoms, 5 bands): from 10 s (171 irreducible k-points) to 14 s (390 irreducible k-points) on 4 vCPUs, summing to 38 s.", "Together these used 14 vCPU-minutes."]}}